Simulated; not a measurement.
{"formula": "CaY2ZrO6", "space_group": "R3", "property": "piezoelectric response", "method": {"name": "r²SCAN, from the Berry phases and stresses of strained cells, the Born charges and the vibrations at Γ, at 0 K", "program": "dft", "known_error": "In our tests of r²SCAN on three crystals like wurtzite, d₃₃ was 2 to 20% from the measured one, and a soft crystal's coefficients, or those whose electrons' and atoms' parts largely cancel, can be much further off."}, "notes": ["The coefficients are the independent ones of one domain, in Voigt's notation, with x along a and y in the plane of a and b. e is for a held strain, and d for a free crystal. Both change sign in the inverted crystal.", "The remaining notes are on the crystal's structure and ground state.", "The gap in r²SCAN is typically 20 to 30% too narrow, by our tests."], "caution": "Some of these results are doubtful; see the notes after them.", "structure": {"cell": {"a": 5.707, "c": 14.949}, "sites": [["Ca", "3a", 0, 0, 0], ["Y", "3a", 0, 0, 0.2188], ["Y", "3a", 0, 0, 0.7207], ["Zr", "3a", 0, 0, 0.5086], ["O", "9b", 0.01, 0.3697, 0.7807], ["O", "9b", 0.0586, 0.6748, 0.2741]], "relaxed_in": "r²SCAN", "starting_structure": "a calculated one from the Alexandria database"}, "values": {"largest_longitudinal_e_C_per_m2": 0.64, "largest_longitudinal_d_pC_per_N": 3.6, "largest_shear_d_pC_per_N": 3.6, "size_of_hydrostatic_d_pC_per_N": 3.6, "largest_longitudinal_g_mV_m_per_N": 26.1, "largest_thickness_coupling_k2_percent": 1.7, "largest_shear_thickness_coupling_k2_percent": 0.6, "largest_clamped_film_e31f_C_per_m2": 0.2, "largest_harvesting_figure_GPa": 0.3, "e_C_per_m2": {"e11": -0.12, "e14": 0.07, "e15": -0.18, "e22": -0.01, "e31": -0.31, "e33": -0.64}, "d_pC_per_N": {"d11": -0.9, "d14": 1.4, "d15": -2.7, "d22": -0.3, "d31": 0.0, "d33": -3.6}, "elastic_constants_GPa": {"C11": 263, "C12": 130, "C13": 85.6, "C33": 179, "C44": 64.7, "C14": 8.6, "C15": 6.7}}, "ground_state": {"method": "r²SCAN", "program": "dft", "energy_above_hull_meV_per_atom": 43, "magnetic_order": "none"}, "notes_on_the_results": {"notes": ["The longitudinal e is largest in size along c, at −0.64 C/m². Of that, +0.01 comes from the electrons with the atoms held, and −0.65 from the atoms' shifts, which follow the vibration at 245 cm⁻¹ (47% O, 28% Ca and 25% Y, by kinetic energy).", "A plate's most nearly longitudinal thickness vibration has a coupling k² of up to 1.7%, with the plate's normal along c. Along it, the static permittivity with the cell held is 15.3, and the stiffness against stretching is 179 GPa. A shear thickness vibration's k² is up to 0.6%, with the normal along (x, y, z) = (0.65, 0.50, 0.57). Its motion is along (x, y, z) = (−0.12, −0.59, 0.80), with an e of 0.22 C/m² in size and a stiffness at zero field of 63.6 GPa. The static permittivity along that normal is 15.0.", "In a film that its substrate holds in the plane, the transverse coefficient e₃₁,f, which is the charge on its faces for a stretch in the plane, is up to 0.20 C/m² in size, with the film's normal along (x, y, z) = (0.57, 0.80, 0.17). With that normal, e₃₁,f is −0.20 C/m² for a stretch along (x, y, z) = (0.69, −0.58, 0.43), against −0.02 for one across that. Of the −0.20, −0.11 comes from the electrons with the atoms held, and −0.09 from the atoms' shifts, to which the vibration at 309 cm⁻¹ (76% O and 17% Zr, by kinetic energy) gives −0.38. The harvesting figure e₃₁,f²/ε is up to 0.30 GPa, with the normal along (x, y, z) = (0.57, 0.80, 0.16), where the film's relative permittivity is 14.9.", "In size, the largest longitudinal d is 3.6 pC/N, along c. The largest voltage coefficient g of a plate with electrodes on its faces, which is d over the free crystal's permittivity, both along its normal, is 26.1 mV m/N, along c. The largest shear coefficient of any cut is 3.6 pC/N in size, with the field along (x, y, z) = (0.70, 0.53, 0.48), and the shear in a plane that contains the field. The hydrostatic coefficient, which is the polarisation that an equal pressure on all sides gives, is 3.6 pC/N in size. For a field along the polar axis, in whichever sense gives the larger result, the least of the three principal strain coefficients is 0.0 pC/N. That is no further from zero than its error of 0.8 pC/N, so its sign isn't settled."]}, "run_times": {"this_property": ["r²SCAN DFPT Γ-point phonons, permittivity and Born charges with their ground state (10 atoms, 4×4×4 k-mesh, further k-points of its own for the field's response): 19 s on 16 vCPUs (AMD EPYC).", "r²SCAN single point with Berry-phase polarisation, 5 runs (10 atoms, 5×5×5 k-mesh): 14 to 26 s each on 4 vCPUs (Intel Xeon), summing to 1.9 min.", "Together these used 13 vCPU-minutes."]}}